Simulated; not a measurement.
{"formula": "PdO2", "space_group": "Pnnm", "property": "surface energy and band edges", "of": {"face": "(0 1 0)", "termination": "half a plane of O, with Pd at 1.09 Å, 2 O at 2.22 Å and Pd at 3.35 Å beneath it as cut"}, "method": {"name": "r²SCAN on a slab, with HSE06 for the band edges that are marked so", "program": "dft", "known_error": "In our tests on ten faces, ionisation energies were on average 0.4 eV off in HSE06 and 0.8 in r²SCAN, and up to 1.1 and 1.7 too low (MgO), and seven faces' affinities 0.3 and 0.4 eV off on average, and up to 0.9 and 1.2; the surface energy is untested."}, "notes": ["The band edges given are the crystal's own.", "The surface stress is rough: in our test on one face of a metal, it went from 0.8 to 1.9 N/m with the mesh and the thickness.", "The cut leaves half of one plane on each side, and a face that ends in a whole plane can have very different values.", "The cut breaks 14.4 Pd–O (1.99 Å) bonds per nm², for the two new faces together.", "The slab is bare and stoichiometric. A learned potential (PET-OMat) chose its cut and starting positions, from which r²SCAN relaxed it, with its middle held. A reconstruction may have been missed."], "caution": "Some of these results are doubtful; see the notes after them.", "structure": {"cell": {"a": 4.499, "b": 4.507, "c": 3.092}, "sites": [["Pd", "2a", 0, 0, 0], ["O", "4g", 0.3599, 0.2576, 0]], "relaxed_in": "r²SCAN", "starting_structure": "a calculated one from the Open Quantum Materials Database", "slab": {"atoms": 30, "thickness_A": 22.5, "surface_cell": {"a": 3.09, "b": 4.5, "gamma": 90.0}}}, "values": {"surface_energy_J_per_m2": 1.72, "ionisation_energy_eV": 7.85, "electron_affinity_eV": 7.42, "ionisation_energy_hse06_eV": 9.0, "electron_affinity_hse06_eV": 7.6, "work_function_eV": 7.58, "gap_at_face_eV": 0.0, "tensile_surface_stress_averaged_over_directions_N_per_m": 1.2, "outer_atoms_move_out_from_slab_middle_A": {"O": -0.04}}, "ground_state": {"method": "r²SCAN", "program": "dft", "energy_above_hull_meV_per_atom": 0, "magnetic_order": "none"}, "notes_on_the_results": {"notes": ["The face has states of its own at the Fermi level. Moments or a larger reconstruction could open a gap and lower the energy.", "HSE06 was run on a mesh that is coarse for a slab with no gap, so its band edges are less sure.", "The remaining notes are on the crystal's structure and ground state.", "In r²SCAN, a gap as narrow as this crystal's is often half the real one, or less."]}, "run_times": {"this_property": ["The learned potential PET-OMat, first guess at the structure, which DFT may not use (6 atoms): 9 s on 4 vCPUs (AMD EPYC).", "The learned potential PET-OMat, screening and relaxations of candidate slabs, 3 runs (at most 128 atoms): from 36 s (1 face) to 3.8 min (13 faces) on 16 vCPUs, summing to 5.1 min.", "r²SCAN relaxation in a fixed cell, 9 runs (cell with vacuum): from 8 s (18 atoms, 40 k-points, 5 steps) to 1.7 min (42 atoms, 72 k-points, 4 steps) on 16 vCPUs, summing to 3.8 min.", "r²SCAN single point, 9 runs: from 6 s (6 atoms, 3,240 k-points) to 48 s (18 atoms, 234 k-points, cell with vacuum) on 16 vCPUs, summing to 4.0 min.", "r²SCAN single point, 3 runs (cell with vacuum): from 8 s (18 atoms, 35 k-points) to 16 s (30 atoms, 28 k-points) on 4 vCPUs (AMD EPYC), summing to 33 s.", "r²SCAN single point with band energies, 2 runs (cell with vacuum): 48 s (42 atoms, 162 k-points, bands at 28 k-points) and 49 s (30 atoms, 234 k-points, bands at 44 k-points) on 16 vCPUs (AMD EPYC).", "r²SCAN single point with band energies, 2 runs (6 atoms, bands at 1 k-point): 5 s (250 k-points) and 7 s (432 k-points) on 4 vCPUs.", "HSE06 single point with band energies (6 atoms, 250 k-points, bands at 5 k-points): 10 s on 16 vCPUs (Intel Xeon).", "HSE06 single point, 3 runs (cell with vacuum): from 34 s (18 atoms, 35 k-points) to 2.5 min (30 atoms, 28 k-points) on 16 vCPUs, summing to 4.0 min.", "Together these used 5.1 vCPU-hours.", "These runs were for 3 cuts of its faces together."]}}